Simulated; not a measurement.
{"step": "N2H4* → NH2NH* + H*", "covered_by": "NH*, 12 in the cell, or 8.9 a nm²", "face": "Ru(10-15)", "about": "Part of a network of reactions for the thermal atomic layer deposition of Ru on itself. The slab was cut from the crystal at rev-vdW-DF2's lattice (a = 2.711, c = 4.276 Å), and is 7.2 Å thick, with its lowest 50% of atoms held. It has narrow (0001) terraces, between steps of both close-packed sorts. In rev-vdW-DF2's tests of this slab with Cl, CO and an adatom, a finer k-mesh than the energies' moved an energy of adsorption by up to 0.01 eV (0.6%), a wider cell (where the site was the same) by 0.01 eV (0.6%), and more held layers by 0.13 eV (7.0%), where the percentages are of those energies' mean size.", "method": "Plane-wave PAW DFT in our DFT code. rev-vdW-DF2 made the structures and vibrations, from starts that learned potentials proposed, and r²SCAN+rVV10, optB88-vdW and RPBE are single points on those structures. optB88-vdW is close kin to rev-vdW-DF2, so their agreement shows little. RPBE has no dispersion, so it binds large fragments too weakly, to the slab and to each other. A star marks what is adsorbed. Energies are electronic, with no zero-point energy unless they say so. PET-MAD ran with D3 dispersion. The slab is Ru80, with its lowest 40 atoms held, in a cell of 1.35 nm² by 22.5 Å, with a dipole correction. Its k-mesh is 2×2 shifted for structures and 3×3 for energies, which are extrapolated from a Gaussian smearing of 0.2 eV. Each energy had a search for lower electronic states. rev-vdW-DF2's also tested for a magnet, and the other methods have spin only where it found one. In a bond or a structure the slab's atoms are marked (s) and the layer's (l), and z is from the slab's highest atom under the layer alone. Atoms count as bonded within 1.22 times the sum of their covalent radii plus 0.1 Å, and hollows of different stacking aren't told apart. Wavenumbers are with the slab held still, so by the reduced mass the stretch of a bond to one of its atoms is too low, by up to about half where that atom is much the lighter. The layer is held still too, so the stretch of a heavy atom's bond to one of its light atoms can be several times too low. The layer's copies are spectators, and whatever the equation names is added to them. Every structure has that same count, which stay whole on the slab but are arranged anew, and its energy is taken against the layer alone, as its own search arranged it, which needn't be the lowest way. What is added can squeeze the spectators into the rest of a small cell, which can cost more than on a wide face at this coverage. Only a metal atom that is added, bare or in a complex, may bond to spectators, and not if one of its ligands is their like. Any other bond to one counts as another species, and so as another step. Whether such a layer would form, or last at a process's temperature, isn't tested here. Each reactant and product is at its lowest found, in a cell of its own with the whole layer.", "the_layer_alone_in_rev-vdW-DF2": {"copies_by_their_bonds": {"N to 3 Ru": 8, "N to 4 Ru": 2, "N to 2 Ru": 2}}, "search": "The learned potential PET-MAD began 18 scans and 40 guesses with the bonds half made, tried tops in 64 further arrangements of the spectators, and refined the lowest. DFT tried 3 of its lowest paths, and a lower one may exist. Moves between sites, of the spectators too, are taken to be faster than the step.", "known_errors": ["Against 15 barriers of small molecules on Ru, Rh, Ir and NiAl, derived from measurements (three are those of functionals that match molecular beams, one of them RPBE), the mean absolute error was 0.41 eV (46% of the mean size) in rev-vdW-DF2, 0.50 (55%) in r²SCAN+rVV10, 0.35 (39%) in optB88-vdW and 0.16 (18%) in RPBE. On average rev-vdW-DF2 put the 7 from the gas 0.56 eV (77%) too low, the 5 splittings on the surface 0.29 eV (31%) too low and the 3 recombinations 0.28 eV (22%) too high. In rev-vdW-DF2, 29 differences between them of over 0.2 eV (0.87 on average) were 58% off, and 86% had the right sign. So rev-vdW-DF2 missed our pass mark (0.2 eV and 25%, with differences under 50% off and 85% right in sign). RPBE met it. Trends between faces are barely tested. No measured case had a halogen, a precursor or a large ligand, or was on Mo or a silicide.", "That check is of clean faces. Among spectators only two values were checked, water's binding among O on Ru and CO's barrier to burning among O on Rh (with 0.44 of a layer, against the measured 0.5), and the mean absolute error was 0.18 eV (20% of the mean size) in rev-vdW-DF2, 0.33 (37%) in r²SCAN+rVV10, 0.18 (21%) in optB88-vdW and 0.27 (30%) in RPBE. These are too few for a pass.", "A lower arrangement may exist. A fragment that is no step's reactant has seldom had such a start.", "Of 161 random states and tops on covered faces, a search twice as long from another seed found one lower by over 0.1 eV for 29 (18%), by 1.12 eV at most, and only a higher one for 25. It found one for 1 of the 2 that had none.", "In 14 random cases with no spin in the narrower cells, VASP's r²SCAN+rVV10 gave the saddles' heights over their two ends within 0.008 eV of this program's on average (1.0% of their mean size), and 0.04 eV at worst."], "outcome": "The top is a saddle that was converged on DFT's forces, with a negative curvature along its mode. DFT relaxations from its two sides gave the structures before and after it. Those could stop at 0.05 eV/Å, so either may be a shelf and no true minimum.", "top_above_the_reactants_eV": {"covered": {"rev-vdW-DF2": 0.69, "r²SCAN+rVV10": 0.76, "optB88-vdW": 0.82, "RPBE": 1.06, "range": "0.37 eV, 44% of their mean size (0.13 eV without RPBE)"}, "clean": {"rev-vdW-DF2": 0.68, "r²SCAN+rVV10": 0.74, "optB88-vdW": 0.71, "RPBE": 0.81}}, "top_above_the_free_molecule_eV": {"covered": {"rev-vdW-DF2": -0.39, "r²SCAN+rVV10": -0.54, "optB88-vdW": -0.22, "RPBE": 1.04, "range": "1.58 eV, 289% of their mean size (0.32 eV without RPBE)", "signs": "differ, but only by RPBE's"}, "clean": {"rev-vdW-DF2": -1.37, "r²SCAN+rVV10": -1.5, "optB88-vdW": -1.28, "RPBE": -0.39}}, "top_above_the_products_eV": {"covered": {"rev-vdW-DF2": 0.8, "r²SCAN+rVV10": 0.91, "optB88-vdW": 0.81, "RPBE": 0.66, "range": "0.25 eV, 31% of their mean size (0.11 eV without RPBE)"}, "clean": {"rev-vdW-DF2": 1.23, "r²SCAN+rVV10": 1.36, "optB88-vdW": 1.23, "RPBE": 1.21}}, "reaction_energy_eV": {"covered": {"rev-vdW-DF2": -0.11, "r²SCAN+rVV10": -0.15, "optB88-vdW": 0.01, "RPBE": 0.4, "range": "0.55 eV, 328% of their mean size (0.16 eV without RPBE)", "signs": "differ, but only by RPBE's"}, "clean": {"rev-vdW-DF2": -0.56, "r²SCAN+rVV10": -0.62, "optB88-vdW": -0.52, "RPBE": -0.41}}, "rise_of_the_top_from_the_clean_face_eV": {"rev-vdW-DF2": 0.98, "r²SCAN+rVV10": 0.96, "optB88-vdW": 1.07, "RPBE": 1.43, "range": "0.47 eV, 42% of their mean size (0.11 eV without RPBE)", "signs": "agree"}, "rates": {"about": "By transition-state theory, at kT/h over the highest in free energy of the top and the two sides, with no tunnelling, diffusion or count of equivalent paths. Where two fragments meet, a constant is per site, and is to be multiplied by both coverages. The adsorbate's atoms vibrate harmonically on a rigid slab, with imaginary modes and those under 50 cm⁻¹ raised to that, which understates the entropy of what is loosely bound. They leave out the layer's own vibrations and the entropy of its arrangements.", "°C": [200, 300, 400], "forward": {"rev-vdW-DF2_zero_point_change_to_the_top_eV": -0.22, "rev-vdW-DF2_prefactor_over_the_top_at_300_°C_per_s": "1.2e+12", "log10_rate_constant_per_s": {"rev-vdW-DF2": [7.0, 7.9, 8.6], "r²SCAN+rVV10": [6.3, 7.3, 8.1], "optB88-vdW": [5.6, 6.7, 7.6], "RPBE": [3.1, 4.7, 5.8], "range": [3.9, 3.2, 2.8], "range_without_RPBE": [1.4, 1.2, 1.0]}}, "backward": {"rev-vdW-DF2_zero_point_change_to_the_top_eV": -0.05, "rev-vdW-DF2_prefactor_over_the_top_at_300_°C_per_s": "4.0e+12", "log10_rate_constant_per_s": {"rev-vdW-DF2": [4.6, 6.0, 7.0], "r²SCAN+rVV10": [3.5, 5.1, 6.2], "optB88-vdW": [4.5, 5.9, 6.9], "RPBE": [6.1, 7.3, 8.1], "range": [2.6, 2.2, 1.9], "range_without_RPBE": [1.1, 0.9, 0.8]}}, "from_the_gas": {"about": "Of an ideal gas that is trapped at every collision, and then either leaves or takes this step, on 15 sites a nm². It assumes a free way to where the path begins, which may be a ready hole in the layer, so the real chance may be orders of magnitude lower.", "collisions_per_site_and_s_at_10_Pa": [14000.0, 13000.0, 12000.0], "log10_chance_per_collision_if_the_way_in_is_free": {"rev-vdW-DF2": [-0.1, -0.3, -0.7], "r²SCAN+rVV10": [0.0, 0.0, -0.1], "optB88-vdW": [-1.0, -1.5, -1.9], "RPBE": [-14.3, -12.6, -11.3], "range": [14.3, 12.6, 11.2], "range_without_RPBE": [1.0, 1.5, 1.8]}}}, "in_rev-vdW-DF2": {"apart": {"N2H4*": "N to 1 Ru", "H*": "H to 2 Ru", "NH2NH*": "N to 2 Ru; N to 1 Ru"}, "along_the_path": {"before": {"eV_against_the_top_on_the_structures_mesh": -0.64, "parting_N1–H2_Å": 1.05, "bonded": "N to 1 Ru (×2)"}, "top": {"eV_against_the_top_on_the_structures_mesh": 0.0, "parting_N1–H2_Å": 1.61, "bonded": "N to 1 Ru (×2); H to 1 Ru"}, "after": {"eV_against_the_top_on_the_structures_mesh": -0.4, "parting_N1–H2_Å": 2.36, "bonded": "N to 1 Ru (×2); H to 4 Ru"}}, "at_the_top": {"bonds_to_the_slab_Å": {"N1–Ru(s)": [2.13], "H2–Ru(s)": [1.71], "N4–Ru(s)": [2.23]}, "own_bonds_Å": {"N1–H3": 1.03, "N1–N4": 1.45, "N4–H5": 1.03, "N4–H6": 1.04}, "bader_charge_e": -0.2, "bader_charges_e": {"N1": -0.65, "H2": 0.09, "H3": 0.32, "N4": -0.69, "H5": 0.34, "H6": 0.39}, "work_function_eV": {"the_layer_alone": 3.42, "with_it": 3.01}, "wavenumbers_cm-1": "433i 176 208 350 453 518 552 635 684 866 976 1057 1148 1332 1520 3094 3292 3347", "to_the_nearest_spectators_Å": ["H6–N(l) 2.27", "H2–N(l) 2.29", "N4–N(l) 2.79"], "structure_Å": "N1 0.00 0.00 1.46; H2 -1.07 0.26 0.29; H3 0.01 0.40 2.41; N4 0.15 -1.44 1.54; H5 0.27 -1.77 2.50; H6 -0.70 -1.88 1.12; Ru(s) 1.47 0.70 0.08; Ru(s) -2.23 0.32 -0.97; Ru(s) 1.75 -1.99 0.08; N(l) -2.87 -2.50 0.87; N(l) -3.32 0.27 0.74; N(l) 2.73 -0.53 1.02"}}, "doubts": ["The barrier to getting through the layer from the gas has no estimate here, and may be what limits this step."], "run_times": ["a search for a fragment's layers with the learned potential PET-MAD (128 atoms): 2,091 s on 16 vCPUs (AMD EPYC).", "anneals by molecular dynamics, and relaxations with a learned potential, and not DFT (104 atoms): 143 s on one shared H100.", "relaxations with a learned potential, and not DFT (104 atoms): 1 s on one shared H100.", "rev-vdW-DF2 relaxation of a slab in our DFT code, 4 runs (104 atoms): 121 to 157 s each on 16 vCPUs (AMD EPYC, Intel Xeon).", "rev-vdW-DF2 single point on a slab in our DFT code, with a search for lower electronic states, 3 runs (104 to 110 atoms): 117 to 538 s each on 16 vCPUs (AMD EPYC, Intel Xeon).", "a search for a fragment's poses with the learned potential PET-MAD (86 atoms): 300 s on 16 vCPUs (Intel Xeon).", "a search for a step's saddles with the learned potential PET-MAD, 2 runs (86 to 110 atoms): 1,144 to 1,388 s each on 16 vCPUs (AMD EPYC).", "a search for a fragment's poses among spectators with the learned potential PET-MAD (110 atoms): 454 s on 16 vCPUs (Intel Xeon).", "rev-vdW-DF2 search for a saddle and its ends in our DFT code, with the learned potential PET-MAD choosing the steps (110 atoms): 1,745 s on 16 vCPUs (Intel Xeon).", "r²SCAN+rVV10 single point on a slab in our DFT code, with a search for lower electronic states, 2 runs (104 to 110 atoms): 181 to 251 s each on 16 vCPUs (AMD EPYC).", "optB88-vdW single point on a slab in our DFT code, with a search for lower electronic states, 2 runs (104 to 110 atoms): 73 to 75 s each on 16 vCPUs (AMD EPYC).", "RPBE single point on a slab in our DFT code, with a search for lower electronic states, 2 runs (104 to 110 atoms): 80 to 101 s each on 16 vCPUs (Intel Xeon).", "rev-vdW-DF2 force constants of an adsorbate by finite differences in our DFT code (110 atoms): 834 s on 16 vCPUs (AMD EPYC)."]}